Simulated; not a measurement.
{"formula": "LiGaCl3", "space_group": "Pnma", "property": "lattice thermal conductivity", "of": {"temperature_K": 300}, "method": {"name": "the phonons' Boltzmann equation with three-phonon, four-phonon and isotope scattering, and wave-like tunnelling between branches, on forces from r²SCAN", "program": "The DFT code, phono3py 4.13 and FourPhonon 1.3, with our own scripts for the force constants", "known_error": "In our tests near 300 K, some in PBEsol, crystals that were too anharmonic for this method or had imaginary modes came out at 0.3 to 4 times the measured value."}, "notes": ["An element's sites are numbered in the order in which the structure lists them.", "Wavevectors q are in the reciprocal axes of the conventional cell.", "The remaining notes are on the crystal's structure and ground state.", "The gap of a halide in r²SCAN is typically 25 to 35% too narrow, by our tests."], "caution": "Some of these results are doubtful; see the notes after them.", "structure": {"cell": {"a": 15.115, "b": 9.711, "c": 6.147}, "sites": [["Li", "8d", 0.1309, 0.0109, 0.1154], ["Ga", "4c", 0.0062, 0.25, 0.5484], ["Ga", "4c", 0.358, 0.25, 0.0857], ["Cl", "4c", 0.1122, 0.25, 0.2922], ["Cl", "4c", 0.3437, 0.25, 0.448], ["Cl", "8d", 0.0324, 0.0666, 0.7649], ["Cl", "8d", 0.2205, 0.5719, 0.4524]], "relaxed_in": "r²SCAN", "starting_structure": "a measured one from the Crystallography Open Database"}, "values": {"conductivity_W_per_m_K": null}, "ground_state": {"method": "r²SCAN", "program": "dft", "energy_above_hull_meV_per_atom": 0, "magnetic_order": "none"}, "notes_on_the_results": {"notes": ["The conductivity isn't settled, since at 300 K the calculated widths of its phonons are on average 20.5% of their frequencies, counting none as over 100%, and we trust this perturbation theory only up to 8%. Without four-phonon scattering, whose calculated rates are unsure once they are so high, the mean width would be 9.5%. The fitted force constants give no imaginary phonon.", "The solution itself came to 0.47 W/(m K), as a mean over directions. That and the figures below may be far off, and count as no values. In our tests, crystals that were too anharmonic mostly came out at 0.4 to 0.9 times their measured conductivities, but CuI at 4 times. The force constants were fitted to the forces in 36 randomly displaced supercells, with Born charges found by perturbation theory with r²SCAN.", "By direction, the solution came to 0.46 W/(m K) along a, 0.47 along b and 0.49 along c.", "The heat capacity is 1.71 MJ/(m³ K). In displacements as large as classical thermal motion's, the cubic forces are 22% of the harmonic ones. The strongest bonds set that figure, which says little of a loosely held atom. Over all the modes, most of which carry little heat, the phonons' widths are on average 20.5% of their frequencies, and would be 9.5% without four-phonon scattering. Four-phonon collisions make 28% of the scattering of those that carry the heat.", "Half of the heat is carried by phonons below 34 cm⁻¹, and nine tenths below 141, in a spectrum that reaches 372. Half is carried by free paths of over 3.4 nm, in modes that hold 0.66% of the heat capacity. Half is carried by phonons that are faster than 1.8 km/s, and half by those that live longer than 1.8 ps. These medians follow whichever modes still carry the heat, so more scattering can raise them.", "By frequency, in steps of 50 cm⁻¹ from zero, the shares of the heat are 72, 14, 4, 1, 1, 2 and 5%, with 1% above 350. By branch, counted from the lowest at each wavevector, the first 6 carry 16, 28, 13, 5, 9 and 3%, and the other 114 together 26%.", "These are the 8 modes with the largest shares of the heat on this mesh of 105 wavevectors, each with its number of equivalent wavevectors, its frequency, speed and lifetime, and their joint share: branch 3 at q = (0, 0, 1/7), ×2, 29 cm⁻¹, 3.5 km/s, 3.5 ps, 4.6%; branch 2 at q = (1/3, 0, 1/7), ×4, 23 cm⁻¹, 2.0 km/s, 5.6 ps, 4.2%; branch 2 at q = (0, 1/5, 0), ×2, 14 cm⁻¹, 2.0 km/s, 11 ps, 4.0%; branch 3 at q = (1/3, 0, 0), ×2, 27 cm⁻¹, 2.7 km/s, 4.3 ps, 3.3%; branch 2 at q = (1/3, 1/5, 1/7), ×8, 26 cm⁻¹, 1.9 km/s, 2.8 ps, 3.2%; branch 5 at q = (1/3, 0, 1/7), ×4, 38 cm⁻¹, 3.0 km/s, 1.9 ps, 3.0%; branch 2 at q = (1/3, 0, 0), ×2, 15 cm⁻¹, 2.0 km/s, 6.8 ps, 2.9%; branch 1 at q = (0, 1/5, 1/7), ×4, 20 cm⁻¹, 2.0 km/s, 4.0 ps, 2.6%. The modes nearest Γ also stand for the longer waves that the mesh misses, so their shares, and those of the lowest frequencies, depend on the mesh. The four-phonon rates are sampled at random, so the lifetime and share of a mode that is scattered mostly that way can be far off.", "It would be 15% higher without four-phonon scattering, 1% higher with one isotope of each element, and the same by relaxation times, which treat every collision as resisting the flow. Tunnelling between modes gives 66% of it, or 0.31 W/(m K), which is left out of the shares of the heat above. Our own correction for the longest sound waves, which phono3py's mesh samples poorly, gives 6% of the conductivity. In grains of 100 nm, whose walls scatter every phonon, it is 0.46 W/(m K), or 98% as much. That includes 0.31 W/(m K) of tunnelling, which was calculated again with the walls' scattering added to the modes' widths. Of the heat in those grains, tunnelling aside, half is carried below 34 cm⁻¹ and nine tenths below 150, and the lowest three branches carry 55%. With tunnelling, the conductivity within such a grain is 0.45 W/(m K) along a, 0.46 along b and 0.48 along c. Tunnelling isn't calculated again for the mean values without four-phonon scattering and with one isotope of each element, but is held at 0.31 W/(m K).", "By the fitted force constants, the lowest optical mode at Γ is 38 cm⁻¹, moving the atoms mostly along c, with 56% of its kinetic energy on Cl (29% on Cl3 and 18% on Cl1) and 41% on Ga (28% on Ga1 and 13% on Ga2); and the lowest mode of the waves that double the cell, at q = (1/2, 0, 0), is 21 cm⁻¹, moving the atoms mostly along c, with 58% of its kinetic energy on Cl (20% on Cl3 and 18% on Cl4) and 38% on Ga (20% on Ga1 and 19% on Ga2). Under 40 cm⁻¹ the fit can be off by tens of cm⁻¹, and can hide a weak instability. A mode can be low because its atoms are heavy, so these shares needn't show which atom is held most loosely.", "At 300 K its phonons are strongly damped. Heat then also shifts their frequencies, which is left out, and can change the value by a third or more.", "A separate calculation of its harmonic spectrum, by frozen waves, found no imaginary mode at its own wavevectors."]}, "run_times": {"this_property": ["Drawing of randomly displaced supercells: 3 s on 4 vCPUs (AMD EPYC).", "r²SCAN single point, 40 runs: from 8 s (120 atoms, 2 k-points) to 40 s (200 atoms, 2 k-points) on 16 vCPUs (AMD EPYC), summing to 14 min.", "r²SCAN DFPT permittivity and Born charges with their ground state (40 atoms, 12 k-points, further k-points of its own for the field's response): 28 s on 16 vCPUs (AMD EPYC).", "phono3py and FourPhonon, phonon Boltzmann transport with three-phonon scattering and randomly sampled four-phonon processes, after a fit of force constants to given forces (40 atoms, 105 three-phonon q-points): 8.3 min on 16 vCPUs (AMD EPYC).", "Together these used 6.1 vCPU-hours."]}}